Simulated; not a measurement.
{"formula": "BaPb(CO3)2", "space_group": "C2/c", "property": "Bader charges", "method": {"name": "r²SCAN, with Bader's analysis of the density", "program": "our DFT code", "known_error": "In our tests on over 100 crystals, our DFT code's and VASP's mean charges of an element differed by 0.01 e in the median, and by about 0.3 e at most, in perchlorates, where our DFT code's match a calculation with all the electrons."}, "notes": ["A Bader charge is not an oxidation state: in a salt it's usually smaller, and in an alloy it also counts how the atoms share the space.", "Our own script averages the atoms' charges, and gives any maximum of the density on a bond between two like atoms of a non-metal or metalloid to those atoms.", "The values leave out spin–orbit coupling.", "The remaining notes are on the crystal's structure and ground state.", "The gap in r²SCAN is typically 20 to 30% too narrow, by our tests.", "With spin–orbit coupling a gap in r²SCAN is usually too narrow, so it needn't be nearer the real one than the gap without."], "values": {"mean_charges_e": {"Ba": 1.69, "Pb": 1.55, "C": 2.32, "O": -1.32}, "mean_basin_volumes_Å3": {"Ba": 24.5, "Pb": 21.9, "C": 3.4, "O": 15.8}}, "structure": {"cell": {"a": 8.807, "b": 10.279, "c": 7.196, "beta": 112.89}, "sites": [["Ba", "4e", 0, 0.1462, 0.25], ["Pb", "4e", 0, 0.5982, 0.25], ["C", "8f", 0.2448, 0.3838, 0.2857], ["O", "8f", 0.1024, 0.3852, 0.1367], ["O", "8f", 0.1774, 0.2236, 0.6565], ["O", "8f", 0.1979, 0.0096, 0.6174]], "relaxed_in": "r²SCAN", "starting_structure": "a calculated one from the Alexandria database"}, "ground_state": {"method": "r²SCAN", "program": "our DFT code", "energy_above_hull_meV_per_atom": 22, "magnetic_order": "none"}, "run_times": {"this_property": ["Our DFT code, r²SCAN single point with Bader charges (20 atoms, 144 k-points): 25 s on 16 vCPUs (Intel Xeon)."]}}